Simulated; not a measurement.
{"formula": "CsYZnSe3", "space_group": "Cmcm", "property": "relaxed structure and ground state", "method": {"name": "r²SCAN0", "program": "dft", "in_general": "The crystal is relaxed with density functional theory in a plane-wave PAW code, using r²SCAN0, a hybrid of r²SCAN with a quarter of exact exchange, with spin. DFT starts from a learned potential's guess (PET-MAD or PET-OMat) where that lies near the starting structure, and from the starting structure too where the guess goes far. A few collinear magnetic orders are tried wherever a moment survives, and the relaxation keeps the starting symmetry unless such an order lowers it. All this is at 0 K, for perfectly ordered crystals, without zero-point energy, spin–orbit coupling, a Hubbard U or long-range dispersion forces. Here r²SCAN relaxes each crystal first and searches its magnetic orders. r²SCAN0 then relaxes it again on a coarser k-mesh, and its energy is corrected to the usual mesh by the change that r²SCAN shows between the two. In HSE06, where we tested it, that leaves an error of about 2 meV per atom in an insulator, and up to 20 in a metal. Where both functionals give a crystal no moments and a gap of over 0.15 eV, and r²SCAN shows that the coarser mesh displaces its structure, that is corrected in the same way."}, "structure": {"cell": {"a": 4.154, "b": 16.03, "c": 10.979}, "sites": [["Cs", "4c", 0, 0.2582, 0.25], ["Y", "4a", 0, 0, 0], ["Zn", "4c", 0, 0.5388, 0.25], ["Se", "4c", 0, 0.9463, 0.25], ["Se", "8f", 0, 0.3839, 0.56]], "relaxed_in": "r²SCAN0", "starting_structure": "a measured one from the Crystallography Open Database", "before_relaxation": {"space_group": "Cmcm", "cell": {"a": 4.141, "b": 15.814, "c": 10.928}, "sites": [["Cs", "4c", 0, 0.259, 0.25], ["Y", "4a", 0, 0, 0], ["Zn", "4c", 0, 0.5406, 0.25], ["Se", "4c", 0, 0.9456, 0.25], ["Se", "8f", 0, 0.3813, 0.5578]]}}, "values": {"volume_Å3_per_atom": 30.46, "density_g_per_cm3": 4.76, "formation_energy_eV_per_atom": -1.774, "band_gap_eV": 4.08, "least_direct_gap_eV": 4.12, "magnetic_order": "none"}, "measured": ["Measured at 153 K: a = 4.141 Å, b = 15.814 Å and c = 10.928 Å (Mitchell et al., Inorganic Chemistry, 2002; COD 4317677). The relaxed volume is 2.2% larger. In the measured cell, the relaxed fractional coordinates put every atom within 0.05 Å of its measured place."], "notes_on_the_results": {"notes": ["Relaxed CsYZnSe₃: space group Cmcm, 12 atoms in the primitive cell, 30.46 Å³ per atom, 4.76 g/cm³", "Neighbours: Cs has 8 Se (2 at 3.66, 4 at 3.72 and 2 at 3.95 Å). Y has 6 Se (4 at 2.87 and 2 at 2.88 Å) [YSe₆ octahedron]. Zn has 4 Se (2 at 2.43 and 2 at 2.55 Å) [ZnSe₄ tetrahedron, angles 107 to 119°]. Se1 has 2 Zn at 2.55 Å (109° apart), 2 Y at 2.88 Å and 2 Cs at 3.66 Å. Se2 has 1 Zn at 2.43 Å, 2 Y at 2.87 Å and 3 Cs (2 at 3.72 and 1 at 3.95 Å). The shortest Y–Zn distance is 3.50 Å.", "Formation energy: −1.774 eV per atom, from bcc Cs (space group Im-3m), hcp Y (space group P6_3/mmc, antiferromagnetic in the lowest state that our search found in r²SCAN0, unlike the real metal), hcp Zn (space group P6_3/mmc) and trigonal Se (space group P3_121).", "Magnetism: no moments.", "r²SCAN had relaxed the crystal to 30.54 Å³ per atom.", "Band gap (r²SCAN0): 4.08 eV, indirect, from Γ to the zone-boundary point k = (0, 1, 0). The least direct gap is 4.12 eV, at Γ. On this structure r²SCAN's gap is 2.66 eV, and direct. Here k is in the reciprocal axes of the conventional cell."]}, "run_times": {"this_calculation": ["r²SCAN single point, 4 runs (12 atoms): from 5 s (20 k-points) to 20 s (120 k-points) on 4 vCPUs, summing to 51 s.", "r²SCAN relaxation (12 atoms, 48 k-points, 4 steps): 10 s on 4 vCPUs (AMD EPYC).", "r²SCAN0 relaxation (12 atoms, 20 k-points, 4 steps): 36 s on 16 vCPUs (AMD EPYC).", "r²SCAN single point with band energies (12 atoms, 48 k-points, bands at 49 k-points): 6 s on 16 vCPUs (AMD EPYC).", "r²SCAN single point with band energies (12 atoms, 48 k-points, bands at 8 k-points): 15 s on 4 vCPUs (Intel Xeon).", "r²SCAN0 single point with band energies (12 atoms, 48 k-points, bands at 1 k-point): 39 s on 16 vCPUs (AMD EPYC).", "Together these used 27 vCPU-minutes."]}}